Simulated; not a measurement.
{"formula": "Ta3AlC2", "space_group": "P6_3/mmc", "property": "phonon-limited electrical resistivity", "method": {"name": "Harmonic phonons and their coupling to the electrons by linear response in r²SCAN, without spin–orbit coupling, and then the Boltzmann equation, whose result our own script scales to the converged plasma energy", "program": "dft", "known_error": "In our tests it gave 0.35 to 1.6 times the measured resistivities of 37 compounds, and typically 0.85 times."}, "notes": ["The mesh of phonons stands for a supercell 12 Å wide. The electrons' smearing of 0.4 eV, with which the phonons were calculated, can hide a weak charge-density wave. For the sums over the Fermi surface, the phonons and their coupling were interpolated onto a much denser mesh.", "The resistivity that is given without an axis is the inverse of the conductivity's mean over directions, the mean free path is a mean too, and the plasma energy a root mean square.", "The wire is a square one along the best of three directions at right angles, whose walls scatter every electron diffusely. Wires in other directions may differ: in our two tests on cubic metals, they gave up to 7% more in NiAl, and about twice as much in ReO₃.", "Spin–orbit coupling is left out, which may matter with Ta.", "In our tests on 20 superconductors, λ in r²SCAN was typically 1.5 times the value inferred from experiment."], "caution": "Some of these results are doubtful; see the notes after them.", "values": {"resistivity_300K_microohm_cm": 26, "resistivity_by_axis_300K_microohm_cm": {"a": 23, "c": 35}, "resistivity_rise_300K_percent_per_K": 0.41, "resistivity_77K_microohm_cm": 3.6, "resistivity_of_8nm_wire_along_best_of_three_axes_300K_microohm_cm": 94, "current_weighted_mean_free_path_300K_nm": 32, "drude_lifetime_300K_fs": 64, "electronic_thermal_conductivity_by_wiedemann_franz_300K_W_per_m_K": 28, "plasma_energy_eV": 1.7, "plasma_energy_by_axis_eV": {"a": 1.8, "c": 1.5}, "root_mean_square_fermi_speed_1e6_m_per_s": 0.48, "states_of_both_spins_at_fermi_level_per_eV_per_atom": 0.06, "electron_phonon_coupling_lambda": 0.08, "transport_electron_phonon_coupling": 0.07, "phonon_energy_below_which_half_of_the_transport_coupling_lies_meV": 18, "phonon_energy_below_which_half_of_the_resistivity_at_77K_lies_meV": 16}, "structure": {"cell": {"a": 3.088, "c": 19.189}, "sites": [["Ta", "2a", 0, 0, 0], ["Ta", "4f", "1/3", "2/3", 0.1342], ["Al", "2b", 0, 0, 0.25], ["C", "4f", "1/3", "2/3", 0.5682]], "relaxed_in": "r²SCAN", "starting_structure": "a measured one from the Crystallography Open Database"}, "ground_state": {"method": "r²SCAN", "program": "dft", "energy_above_hull_meV_per_atom": 0, "magnetic_order": "none"}, "notes_on_the_results": {"notes": ["The ground state is a semimetal, whose bands overlap by under 0.5 eV, so the values depend strongly on where the functional puts the bands' edges. Two such crystals that we compared with measurements got only about a third of their measured resistivities.", "In μΩ cm, the resistivity is 1207 times the transport coupling, λ_tr, over the square of the plasma energy in eV, times 0.86 for how fully 300 K excites the phonons, and times 1.00 for the rest: the current favours the states that scatter least, and the bands change within kT of the Fermi level. The rise with temperature and the value at 77 K are by Ziman's formula, which at 77 K lay 10 to 80% above the full Boltzmann equation in our tests.", "The mean free path isn't scaled to the converged plasma energy, and its convergence with the mesh for the Fermi surface wasn't checked. With an eighth of the points on the mesh for the Fermi surface, the resistivity comes out within 1%, and changes by up to 3% along single directions, and the wire's differs by 3%. The full mesh's density of states is within 3% of the converged one. The phonons' own mesh wasn't refined. At q = (0, 0, 0.5) and q = (0.5, 0, 0.5) in the reciprocal axes of the cell that is given, where a distortion would double the primitive cell, the phonons are merely interpolated, so an instability there could be missed."]}, "run_times": {"this_property": ["r²SCAN single point, 2 runs (12 atoms): 10 s (128 k-points) and 11 s (768 k-points) on 4 vCPUs (AMD EPYC).", "r²SCAN relaxation (12 atoms, 288 k-points, 3 steps): 7 s on 16 vCPUs (AMD EPYC).", "r²SCAN DFPT electron–phonon coupling with its ground state, Boltzmann resistivity and Eliashberg equations (12 atoms, 432 k-points, 16-point q-mesh, 8,192-point fine k- and q-mesh): 83 min on 60 vCPUs (Intel Xeon).", "Together these used 83 vCPU-hours."]}}